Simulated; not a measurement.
{"formula": "FePS3", "space_group": "P-1", "property": "altermagnetism and spin splitting", "method": {"name": "r²SCAN+rVV10", "program": "dft", "known_error": "Its classing of a given order agreed with a second analysis for all 137 antiferromagnets in our tests, so it is as sure as the calculated order and structure."}, "notes": ["These values belong to the calculated collinear order, which may well not be the real one, and another order would have others.", "The remaining notes are on the crystal's structure and ground state.", "r²SCAN's large moments can open a gap in a chalcogenide or pnictide of Fe, Co or Ni that is really a metal, as FeSe is, though a real gap may also be over twice as wide.", "r²SCAN+rVV10 can choose the wrong magnetic order, or give one to a crystal that really has none."], "structure": {"cell": {"a": 5.841, "b": 5.86, "c": 6.719, "alpha": 72.43, "beta": 82.34, "gamma": 61.43}, "sites": [["Fe", "2i", 0.1376, 0.1348, 0.4997], ["P", "2i", 0.4894, 0.4521, 0.6705], ["S", "2i", 0.1532, 0.4265, 0.7379], ["S", "2i", 0.1791, 0.9086, 0.2397], ["S", "2i", 0.4939, 0.7641, 0.7386]], "relaxed_in": "r²SCAN+rVV10", "starting_structure": "a measured one from the Crystallography Open Database"}, "values": {"is_altermagnet": false, "largest_spin_moment_within_a_sphere_μB": 3.43}, "measured": ["Measured on FePS3 (monoclinic layered, C2/m): ordered moment 4.52 μB (single crystal, for Fe, 2 K, single-crystal neutron diffraction)."], "ground_state": {"method": "r²SCAN+rVV10", "program": "dft", "energy_above_hull_meV_per_atom": 9, "magnetic_order": "antiferromagnetic"}, "notes_on_the_results": {"notes": ["In the calculated order, spins are parallel out to 3.74 Å, and opposed in all of the Fe–Fe pairs at 3.79 Å. The real crystal's pattern can be another.", "It isn't an altermagnet, since a translation takes one spin's atoms to the other's, which makes the two spins' bands the same at every k-point. None of the orders that were searched is one.", "The remaining notes are on the crystal's structure and ground state.", "The crystal's relaxation began in space group C2/m with 10 atoms in the primitive cell, and didn't keep that symmetry."]}}